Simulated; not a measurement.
{"formula": "LaNiPdGa", "space_group": "P-3m1", "property": "Bader charges", "method": {"name": "r²SCAN, with Bader's analysis of the density", "program": "our DFT code", "known_error": "In our tests on over 100 crystals, our DFT code's and VASP's mean charges of an element differed by 0.01 e in the median, and by about 0.3 e at most, in perchlorates, where our DFT code's match a calculation with all the electrons."}, "notes": ["Sites are numbered by element in the order of the structure's list, and are given only where an element's atoms differ by 0.05 e or more.", "A Bader charge is not an oxidation state: in a salt it's usually smaller, and in an alloy it also counts how the atoms share the space.", "Our own script averages the atoms' charges, and gives any maximum of the density on a bond between two like atoms of a non-metal or metalloid to those atoms.", "Electrons between the atoms, as in an electride, count as an atom's unless the density has a maximum there."], "structure": {"cell": {"a": 4.302, "c": 9.733}, "sites": [["La", "2d", "1/3", "2/3", 0.2385], ["Ni", "2d", "1/3", "2/3", 0.9595], ["Pd", "2d", "1/3", "2/3", 0.5679], ["Ga", "1a", 0, 0, 0], ["Ga", "1b", 0, 0, 0.5]], "relaxed_in": "r²SCAN", "starting_structure": "a calculated one from the Open Quantum Materials Database"}, "values": {"mean_charges_e": {"La": 1.47, "Ni": -0.61, "Pd": -0.89, "Ga": 0.03}, "charges_of_unlike_sites_e": {"Ga1": -0.19, "Ga2": 0.25}, "mean_basin_volumes_Å3": {"La": 22.6, "Ni": 16.4, "Pd": 21.6, "Ga": 17.5}}, "ground_state": {"method": "r²SCAN", "program": "our DFT code", "energy_above_hull_meV_per_atom": 43, "magnetic_order": "none"}, "run_times": {"this_property": ["Our DFT code, r²SCAN single point with Bader charges (8 atoms, 576 k-points): 49 s on 4 vCPUs (Intel Xeon)."]}}